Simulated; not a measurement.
{"series": "Guests put into the same voids of amorphous W₃₆Si₁₄N₅₀, in which only the guest changes", "guest": "Ti", "host": "amorphous W₃₆Si₁₄N₅₀", "what": "One extra Ti atom, put in turn into each cell's roomiest void and the roomiest that lies 4.5 Å or more from that, and the lowest way that was found out of the place in which it comes to rest. That can be the site of a host atom, which it has pushed away. These are single hops, often uphill or with neighbours moving too, and not a path across the film.", "method": "Plane-wave PAW DFT in our DFT code, in neutral cells at the host's own lattice, with a Gaussian smearing of 0.1 eV and no vibrational terms. r²SCAN relaxed the atoms to about 0.025 eV/Å, and ran climbing-image elastic bands to 0.06, at the one k-point (¼, ¼, ¼) and without the program's default test that a top has only one unstable direction. Its energies are single points with a search for lower electronic states, on a shifted 2×2×2 mesh, with a smooth cutoff centred on 510 eV, and are extrapolated to no smearing. PBEsol and RPBE have the same structures, scaled to the host's volume in that functional, with no relaxation or search of their own, so a very low barrier can come out negative. They start from r²SCAN's state, or for a foreign guest from V to Ni afresh, with a moment on it.", "search": "The learned potential PET-MAD-S 1.6 let the guest fall, up to six times, to any lower state that it found within 2 Å or behind a barrier under 0.3 eV. It then pulled it in up to 16 directions until it rested in a well 2 Å or more away, and relaxed up to six of those paths. r²SCAN ran up to four of the lowest. From r²SCAN's start, another learned potential then made bands to up to 32 points around the guest, and r²SCAN ran up to three of the lowest. Where r²SCAN met a lower start, both searches proposed again from there, for up to six rounds in all. r²SCAN's lowest band from the last start that moves the guest 1.8 Å or more is given, with any that ends in a well preferred. In 1 of the voids a like guest's result pointed to a much lower path or site, so its path, or its whole structure with this guest in its place, was tried too, with more rounds from any lower start. ", "definitions": "The solution energy is the cell's with the guest, less the host's and that of an atom of the guest's element. Where the host relaxed to a lower state once the guest was taken out, that state is the reference (host_settled_by_eV). The barrier is the path's top over its start, and the top over the element is the sum of those two. Any settling of the glass along the path counts in its top and end. An element's reference is its crystal, relaxed in each functional: hexagonal close-packed Ti. A rate is (kT/h) exp(−barrier/kT), with that prefactor assumed, for a guest that is already at the start. It ignores the hop back, and so is no rate of diffusion. Neighbours lie within 0.45 Å of the sum of the two covalent radii. Charges and volumes are Bader's, and are null where the program warned of unstable basins at or beside the guest, and for Be, whose charges proved erratic. Moments are Hirshfeld's, and in a host that is otherwise no magnet a small one on the cell alone may be an artefact. atoms_near lists those within 3.6 Å of the guest, by their x, y and z from it in Å. band is at the one k-point, and gives each image's distance of the guest from its start in Å, and its energy in eV. Of the other bands, an unfinished one was usually stopped as too high, so its top is no saddle, and one to no well ends under 0.05 eV below its top. band's_warnings are the program's own codes. estimated_change_at_a_relaxed_volume_eV comes from the pressures and the bulk modulus, and isn't included in any value.", "lab_check": "This missed its check. It rests on three loose measurements of Cu's activation energy, with a mark of 25% on average. The last probably includes the energy of solution, and our mean top over the element is 58% under it. We found no value that we could use for amorphous Ta–N, Ta–Si–N, Ti–Si–N, W–N or a carbide. In 32 scored cases in metallic glasses the same barrier was on average 53% off, and too low in all. So these single hops' barriers and rates shouldn't be taken for those of long-range diffusion. No solution energy was checked.", "known_errors": "Sites differ, so in nitrides and carbides a case's mean solution energy has a standard error of about 0.24 eV (34% of its typical size), and its mean barrier one of 0.23 eV (18%). In other hosts those are 0.16 eV (26%) and 0.18 eV (16%). A missed path leaves a barrier too high, and a missed site leaves a solution energy too high and usually its barrier too low. A settling of the glass that no run exposed counts as binding, and leaves a solution energy too low. The later rounds of the search lowered the first round's top by over 0.1 eV in 161 of 791 voids. In 5% of hops the motion across the top is chiefly the host's, so the barrier of the guest's own step may differ. In 15 cases, a search twice as hard from another seed moved 90 solution energies by a mean of 0.24 eV (31% of their mean size): 22 down and 14 up by over 0.1 eV, and at worst by 2.0. It moved 88 barriers by a mean of 0.29 eV (22% of their mean size): 22 down and 24 up by over 0.1 eV, and at worst by 2.5. It moved those 15 cases' mean barriers by a mean of 0.16 eV (12% of their mean size). Going from the one k-point to the mesh moved 1309 barriers of voids and vacancies by a mean of 0.05 eV (5% of their mean size), and a 3×3×3 mesh then moved 16 voids' barriers by a mean of 0.02 eV (1% of their mean size). VASP's r²SCAN, on the same structures, differed from 23 barriers by a mean of 0.005 eV (0.5% of their mean size). The test of a top's order left 13 voids' barriers unchanged, 12 of them in metallic glasses. Three more, in trial cells of nitrides, gave no comparison, as the repeat found a lower start. No larger cell was tried.", "the_host": {"cells": "3 periodic cells with no surface, chosen from four or five for a low energy and no strong Bragg peak, though so small a cell can be partly ordered or demixed. Learned potentials quenched them from the melt (NEP89, under 1 GPa, at about 100 K/ps; PET-MAD-S 1.6 at about 200 K/ps), with springs to keep hot anions from pairing. The learned PET-MAD-S 1.6 annealed each briefly and kept whichever of 410 or more local disturbances, swaps of unlike atoms among them, lowered it, and r²SCAN relaxed it to about zero stress. Such a glass can still settle further, and a deposited film can be more porous, less pure or crystalline.", "atoms_in_a_cell": {"N": 56, "Si": 16, "W": 40}, "in_r²SCAN_without_spin": {"density_g_cm3": 10.64, "one_cell's_rough_bulk_modulus_GPa": 210, "states_at_the_Fermi_level_per_eV_and_atom": 0.23}}, "over_the_voids": {"solution_energy_eV": {"count": 6, "mean": {"r²SCAN": -2.63, "PBEsol": -2.68, "RPBE": -2.01}, "r²SCAN's_range": [-4.29, -1.33], "r²SCAN's_standard_error": 0.45, "methods'_agreement_beyond_0.05_eV": {"on_each_member's_sign": {"agree": 6, "disagree": 0}, "on_each_pair's_order": {"agree": 14, "disagree": 1}}}, "barrier_eV": {"count": 6, "mean": {"r²SCAN": 1.74, "PBEsol": 1.67, "RPBE": 1.56}, "r²SCAN's_range": [0.97, 2.68], "r²SCAN's_standard_error": 0.28, "methods'_agreement_beyond_0.05_eV": {"on_each_member's_sign": {"agree": 6, "disagree": 0}, "on_each_pair's_order": {"agree": 14, "disagree": 1}}}, "top_over_the_element_eV": {"count": 6, "mean": {"r²SCAN": -0.9, "PBEsol": -1.02, "RPBE": -0.45}, "r²SCAN's_range": [-2.53, 0.55], "r²SCAN's_standard_error": 0.44, "methods'_agreement_beyond_0.05_eV": {"on_each_member's_sign": {"agree": 5, "disagree": 1}, "on_each_pair's_order": {"agree": 15, "disagree": 0}}}}, "voids": [{"cell": 1, "solution_energy_eV": {"r²SCAN": -2.08, "PBEsol": -1.9, "RPBE": -1.52}, "barrier_eV": {"r²SCAN": 1.47, "PBEsol": 1.54, "RPBE": 1.4}, "top_over_the_element_eV": {"r²SCAN": -0.61, "PBEsol": -0.37, "RPBE": -0.12}, "end_over_start_eV": {"r²SCAN": 1.26, "PBEsol": 1.22, "RPBE": 1.19}, "log10_of_the_hop's_rate_per_s": {"100 °C": {"r²SCAN": -6.9, "PBEsol": -7.9, "RPBE": -6.0, "spread": 1.9}, "400 °C": {"r²SCAN": 2.2, "PBEsol": 1.6, "RPBE": 2.7, "spread": 1.1}}, "in_r²SCAN": {"start's_distance_from_the_void_Å": 2.5, "at_the_start": {"neighbours": {"N": {"count": 5, "shortest_Å": 1.89, "mean_Å": 2.2}, "W": {"count": 5, "shortest_Å": 2.69, "mean_Å": 3.22}}, "charge_e": 1.89, "volume_Å³": 10.5, "moment_μB": 0.0, "cell's_moment_μB": 0.2, "atoms_near": "N 0.69 0.54 -1.67; N 1.07 1.32 1.07; N -1.28 1.56 -0.45; N 0.62 -2.19 -0.28; W 0.85 2.43 -0.76; N -2.46 -0.67 0.98; W -0.52 2.81 1.43; W -1.01 -0.02 -3.10; W -2.87 1.52 0.86; N 0.38 -0.15 3.35; N -2.82 -0.76 -1.83; Si -3.07 -1.63 -0.34; Si 1.89 -2.63 -1.36"}, "host_atoms_displaced_over_1_Å_at_the_start": {}, "rise_in_the_cell's_pressure_on_insertion_GPa": 0.3, "estimated_change_at_a_relaxed_volume_eV": {"solution_energy": 0.0, "barrier": 0.0}, "at_the_top": {"neighbours": {"N": {"count": 4, "shortest_Å": 1.83, "mean_Å": 2.26}, "Si": {"count": 1, "shortest_Å": 3.16, "mean_Å": 3.16}, "W": {"count": 5, "shortest_Å": 2.79, "mean_Å": 3.28}}, "charge_e": 1.79, "volume_Å³": 11.1, "moment_μB": 0.2, "cell's_moment_μB": 0.6, "atoms_near": "N -0.77 0.54 -1.57; N -1.04 1.24 1.07; N 2.21 -0.64 1.26; N -1.31 -2.29 -0.31; W -1.33 2.31 -0.84; N 2.10 0.39 -1.84; N 1.41 -2.28 -1.05; W 0.46 2.76 1.02; N 2.33 1.92 0.83; Si 1.64 -1.20 -2.41; Si -0.21 -2.76 -1.53; N -0.07 -1.67 -2.90; Si 3.03 1.38 -0.71; W 2.52 -2.29 0.50; W -0.70 0.24 -3.50; N 0.76 0.17 3.50"}, "moving_most_across_the_top": "the guest", "at_the_end": {"neighbours": {"N": {"count": 5, "shortest_Å": 1.97, "mean_Å": 2.2}, "Si": {"count": 1, "shortest_Å": 2.81, "mean_Å": 2.81}, "W": {"count": 5, "shortest_Å": 2.55, "mean_Å": 3.08}}, "charge_e": 1.71, "volume_Å³": 10.4, "moment_μB": 0.0, "cell's_moment_μB": 0.4}, "jump_Å": 2.86, "neighbours_left_behind": 7, "other_atoms_that_moved_over_1_Å": ["N 1.1"], "band": [[0.0, 0.0], [0.2, 0.16], [0.5, 0.53], [1.1, 1.12], [1.5, 1.17], [1.9, 1.35], [2.2, 1.55], [2.5, 1.47], [2.9, 1.34]], "other_bands'_tops_eV": ["1.55", "2.01 (unfinished)", "2.01 (unfinished)", "2.06 (unfinished)", "2.11 (unfinished)"], "moved_with_spin": false, "rise_in_the_cell's_pressure_from_start_to_top_GPa": -0.14}}, {"cell": 1, "solution_energy_eV": {"r²SCAN": -1.33, "PBEsol": -1.55, "RPBE": -0.8}, "barrier_eV": {"r²SCAN": 1.88, "PBEsol": 1.85, "RPBE": 1.56}, "top_over_the_element_eV": {"r²SCAN": 0.55, "PBEsol": 0.29, "RPBE": 0.75}, "end_over_start_eV": {"r²SCAN": 0.32, "PBEsol": 0.32, "RPBE": 0.13}, "log10_of_the_hop's_rate_per_s": {"100 °C": {"r²SCAN": -12.5, "PBEsol": -12.0, "RPBE": -8.1, "spread": 4.4}, "400 °C": {"r²SCAN": -0.9, "PBEsol": -0.7, "RPBE": 1.5, "spread": 2.4}}, "in_r²SCAN": {"start's_distance_from_the_void_Å": 0.3, "at_the_start": {"neighbours": {"N": {"count": 5, "shortest_Å": 1.91, "mean_Å": 2.19}, "Si": {"count": 2, "shortest_Å": 2.93, "mean_Å": 3.0}, "W": {"count": 4, "shortest_Å": 2.72, "mean_Å": 2.98}}, "charge_e": 1.68, "volume_Å³": 9.5, "moment_μB": 0.0, "atoms_near": "N 0.99 -1.22 1.08; N -1.31 -1.37 -1.00; N 0.74 1.71 1.10; N 1.33 0.67 -1.59; N -2.02 1.58 -0.15; W 2.56 -0.82 -0.35; W -1.22 1.89 1.61; W 0.51 0.15 2.81; Si -2.16 -1.92 0.51; N 1.16 -1.92 -1.99; Si 1.04 -0.44 -2.85; Si -0.26 -2.79 -1.49; Si 2.33 2.29 0.52; N 3.30 0.86 0.33; Si -2.60 -0.95 -2.17; N -1.61 0.73 3.06; W -0.18 -2.96 1.99"}, "host_atoms_displaced_over_1_Å_at_the_start": {}, "rise_in_the_cell's_pressure_on_insertion_GPa": 0.05, "estimated_change_at_a_relaxed_volume_eV": {"solution_energy": 0.0, "barrier": -0.03}, "at_the_top": {"neighbours": {"N": {"count": 4, "shortest_Å": 2.04, "mean_Å": 2.08}, "Si": {"count": 3, "shortest_Å": 2.55, "mean_Å": 2.79}, "W": {"count": 1, "shortest_Å": 2.64, "mean_Å": 2.64}}, "charge_e": 1.77, "volume_Å³": 9.9, "moment_μB": 0.0, "atoms_near": "N 1.53 -1.05 -0.84; N -0.79 0.77 -1.75; N 0.89 0.02 1.89; N -2.01 0.07 0.61; Si -2.00 1.46 -0.60; W -1.07 0.14 2.41; N -0.95 2.65 0.04; Si 2.54 0.47 1.36; Si 2.39 0.28 -1.65; N 2.69 1.29 -0.20; Si -1.13 -0.43 -2.96; Si 1.27 -2.24 -2.02; N -1.11 -3.16 -0.18; N 1.15 2.93 1.55"}, "moving_most_across_the_top": "the guest", "at_the_end": {"neighbours": {"N": {"count": 5, "shortest_Å": 1.89, "mean_Å": 2.09}, "Si": {"count": 4, "shortest_Å": 2.63, "mean_Å": 2.79}, "W": {"count": 3, "shortest_Å": 2.72, "mean_Å": 3.01}}, "charge_e": 1.83, "volume_Å³": 8.5, "moment_μB": 0.0}, "jump_Å": 3.68, "neighbours_left_behind": 10, "other_atoms_that_moved_over_1_Å": [], "band": [[0.0, 0.0], [0.3, 0.41], [0.8, 0.93], [1.1, 0.87], [1.2, 0.91], [1.5, 1.31], [2.0, 1.84], [2.5, 1.54], [2.9, 1.19], [3.3, 0.67], [3.7, 0.33]], "other_bands'_tops_eV": ["1.84", "1.85", "2.33 (unfinished)", "2.34 (unfinished)"], "moved_with_spin": false, "rise_in_the_cell's_pressure_from_start_to_top_GPa": 1.2}}, {"cell": 2, "doubts": ["Some of these results are doubtful; see the notes after them."], "solution_energy_eV": {"r²SCAN": -1.98, "PBEsol": -2.03, "RPBE": -1.45}, "barrier_eV": {"r²SCAN": 1.05, "PBEsol": 1.0, "RPBE": 0.97}, "top_over_the_element_eV": {"r²SCAN": -0.93, "PBEsol": -1.03, "RPBE": -0.48}, "end_over_start_eV": {"r²SCAN": -0.14, "PBEsol": -0.05, "RPBE": -0.22}, "log10_of_the_hop's_rate_per_s": {"100 °C": {"r²SCAN": -1.3, "PBEsol": -0.6, "RPBE": -0.2, "spread": 1.1}, "400 °C": {"r²SCAN": 5.3, "PBEsol": 5.6, "RPBE": 5.9, "spread": 0.6}}, "host_settled_by_eV": {"r²SCAN": 0.07}, "in_r²SCAN": {"start's_distance_from_the_void_Å": 0.6, "at_the_start": {"neighbours": {"N": {"count": 5, "shortest_Å": 2.0, "mean_Å": 2.21}, "Si": {"count": 3, "shortest_Å": 2.72, "mean_Å": 2.83}, "W": {"count": 3, "shortest_Å": 2.61, "mean_Å": 3.02}}, "charge_e": 1.72, "volume_Å³": 9.8, "moment_μB": 0.0, "atoms_near": "N -0.25 1.97 0.18; N 1.56 0.05 -1.35; N 0.68 -2.12 0.19; N -1.01 -1.22 -1.59; N -1.44 -0.73 1.93; W -1.48 -2.13 0.33; Si 1.82 -1.69 -1.10; N -2.53 0.93 -0.69; Si -1.91 0.13 -2.08; W 0.53 -1.76 2.17; Si -1.95 2.20 0.29; Si 0.67 3.27 -0.47; N -0.90 1.17 -3.05"}, "host_atoms_displaced_over_1_Å_at_the_start": {}, "rise_in_the_cell's_pressure_on_insertion_GPa": 0.38, "estimated_change_at_a_relaxed_volume_eV": {"solution_energy": -0.01, "barrier": 0.01}, "at_the_top": {"neighbours": {"N": {"count": 4, "shortest_Å": 2.0, "mean_Å": 2.21}, "Si": {"count": 1, "shortest_Å": 3.01, "mean_Å": 3.01}, "W": {"count": 4, "shortest_Å": 2.61, "mean_Å": 2.95}}, "charge_e": 1.66, "volume_Å³": 10.9, "moment_μB": 0.0, "cell's_moment_μB": 0.3, "atoms_near": "N -0.45 1.81 -0.70; N -1.37 -1.30 0.76; N 0.48 -2.19 -0.82; N 0.60 -0.28 2.33; W 0.62 -2.19 1.26; N 1.40 -0.08 -2.46; W -1.67 -2.21 -0.97; W 2.51 -0.26 1.51; Si -2.18 1.94 -0.74; Si 1.57 -1.82 -2.16; W 2.34 2.30 0.54; N -2.63 1.82 0.93; N -2.74 0.69 -1.77; Si 0.45 3.04 -1.54; N 0.95 2.66 1.99; N -1.30 -1.57 -2.81; N 3.45 0.62 -0.08"}, "moving_most_across_the_top": "the guest", "at_the_end": {"neighbours": {"N": {"count": 5, "shortest_Å": 1.96, "mean_Å": 2.2}, "Si": {"count": 1, "shortest_Å": 2.74, "mean_Å": 2.74}, "W": {"count": 5, "shortest_Å": 2.81, "mean_Å": 3.25}}, "charge_e": 1.85, "volume_Å³": 10.0, "moment_μB": 0.0}, "jump_Å": 2.24, "neighbours_left_behind": 6, "other_atoms_that_moved_over_1_Å": ["Si 1.6"], "band": [[0.0, 0.0], [0.1, 0.6], [0.6, 0.42], [1.2, 1.04], [2.1, -0.31], [2.3, -0.63], [2.2, -0.11]], "band's_warnings": ["neb_end_point"], "other_bands'_tops_eV": ["1.12", "1.17", "1.17", "1.22 (unfinished)", "1.32 (unfinished)", "1.40 (unfinished)"], "moved_with_spin": false, "rise_in_the_cell's_pressure_from_start_to_top_GPa": -0.47}, "notes_on_the_results": {"doubts": ["Between its ends the band dips 0.5 eV below both, so the barrier isn't that of leaving the lowest state on the way."]}}, {"cell": 2, "solution_energy_eV": {"r²SCAN": -2.61, "PBEsol": -2.86, "RPBE": -2.06}, "barrier_eV": {"PBEsol": 2.66, "RPBE": 2.59}, "top_over_the_element_eV": {"PBEsol": -0.2, "RPBE": 0.53}, "end_over_start_eV": {"PBEsol": 1.75, "RPBE": 1.57}, "log10_of_the_hop's_rate_per_s": {"100 °C": {"r²SCAN": -19.0, "PBEsol": -23.1, "RPBE": -22.1, "spread": 4.1}, "400 °C": {"r²SCAN": -4.6, "PBEsol": -6.8, "RPBE": -6.2, "spread": 2.2}}, "host_settled_by_eV": {"r²SCAN": 0.07}, "in_r²SCAN": {"start's_distance_from_the_void_Å": 1.0, "at_the_start": {"neighbours": {"N": {"count": 4, "shortest_Å": 2.0, "mean_Å": 2.1}, "Si": {"count": 1, "shortest_Å": 2.72, "mean_Å": 2.72}, "W": {"count": 8, "shortest_Å": 2.97, "mean_Å": 3.18}}, "charge_e": 1.76, "volume_Å³": 9.4, "moment_μB": 0.0, "atoms_near": "N 0.38 0.54 1.89; N -1.79 0.04 -0.93; N 2.12 -0.19 -0.32; N 0.18 -1.75 -1.37; Si 0.16 2.71 0.18; N -1.87 -1.26 1.65; W -0.04 -1.33 2.65; W 2.50 1.55 0.42; W -1.98 2.07 -1.08; W -1.96 -1.72 -1.62; N 0.75 0.76 -2.93; W 2.14 -2.09 -0.91; W -3.14 0.31 1.11; W -1.31 1.50 2.72; N -1.80 -3.05 -0.21; W 0.30 -1.14 -3.35"}, "host_atoms_displaced_over_1_Å_at_the_start": {}, "rise_in_the_cell's_pressure_on_insertion_GPa": -0.41, "estimated_change_at_a_relaxed_volume_eV": {"solution_energy": 0.0, "barrier": 0.0}, "at_the_top": {"neighbours": {"N": {"count": 5, "shortest_Å": 1.91, "mean_Å": 2.11}, "Si": {"count": 1, "shortest_Å": 2.84, "mean_Å": 2.84}, "W": {"count": 6, "shortest_Å": 2.63, "mean_Å": 3.08}}, "charge_e": 1.86, "volume_Å³": 8.6, "moment_μB": 0.0, "cell's_moment_μB": 0.5, "atoms_near": "N 1.66 -0.43 -0.84; N -0.56 -1.80 0.34; N -0.90 1.73 -0.36; N -0.69 0.29 1.89; W -1.19 1.01 -2.12; N -2.42 -0.29 -1.18; W -2.29 -1.16 1.15; Si 0.86 -2.51 1.00; N 0.29 -1.39 -2.76; W -1.74 2.10 1.56; W 1.58 0.26 -2.80; W 1.24 0.15 3.00; W 1.78 -2.23 -1.86; N 1.06 -1.91 2.63; N 1.63 2.04 2.26; N 2.50 -2.48 0.27; N -3.30 0.62 1.21"}, "moving_most_across_the_top": "W, 2.6 Å from the guest", "at_the_end": {"neighbours": {"N": {"count": 5, "shortest_Å": 1.9, "mean_Å": 2.02}, "Si": {"count": 1, "shortest_Å": 3.06, "mean_Å": 3.06}, "W": {"count": 5, "shortest_Å": 2.54, "mean_Å": 2.97}}, "charge_e": 1.92, "volume_Å³": 7.8, "moment_μB": 0.0}, "jump_Å": 2.92, "neighbours_left_behind": 8, "other_atoms_that_moved_over_1_Å": ["W 2.2"], "band": [[0.0, 0.0], [0.1, 0.36], [0.2, 0.28], [0.5, 0.62], [0.9, 1.04], [1.1, 1.35], [1.4, 1.21], [1.7, 1.74], [2.0, 2.38], [2.5, 1.94], [2.9, 1.52]], "other_bands'_tops_eV": ["2.69", "3.67 (unfinished)", "4.82 (unfinished)"], "moved_with_spin": false, "rise_in_the_cell's_pressure_from_start_to_top_GPa": 0.09}}, {"cell": 3, "doubts": ["Some of these results are doubtful; see the notes after them."], "solution_energy_eV": {"r²SCAN": -3.51, "PBEsol": -3.41, "RPBE": -2.66}, "barrier_eV": {"r²SCAN": 0.97, "PBEsol": 0.7, "RPBE": 0.62}, "top_over_the_element_eV": {"r²SCAN": -2.53, "PBEsol": -2.71, "RPBE": -2.04}, "end_over_start_eV": {"r²SCAN": 0.91, "PBEsol": 0.58, "RPBE": 0.42}, "log10_of_the_hop's_rate_per_s": {"100 °C": {"r²SCAN": -0.3, "PBEsol": 3.4, "RPBE": 4.5, "spread": 4.8}, "400 °C": {"r²SCAN": 5.8, "PBEsol": 7.9, "RPBE": 8.5, "spread": 2.7}}, "host_settled_by_eV": {"r²SCAN": 0.78}, "in_r²SCAN": {"start's_distance_from_the_void_Å": 0.6, "at_the_start": {"neighbours": {"N": {"count": 4, "shortest_Å": 1.98, "mean_Å": 2.04}, "W": {"count": 6, "shortest_Å": 2.82, "mean_Å": 3.2}}, "charge_e": 1.88, "volume_Å³": 9.6, "moment_μB": 0.0}, "host_atoms_displaced_over_1_Å_at_the_start": {}, "rise_in_the_cell's_pressure_on_insertion_GPa": -0.75, "estimated_change_at_a_relaxed_volume_eV": {"solution_energy": 0.01, "barrier": -0.01}, "at_the_top": {"neighbours": {"N": {"count": 4, "shortest_Å": 1.98, "mean_Å": 2.23}, "Si": {"count": 2, "shortest_Å": 2.69, "mean_Å": 2.89}, "W": {"count": 7, "shortest_Å": 2.85, "mean_Å": 3.2}}, "charge_e": 1.71, "volume_Å³": 10.3, "moment_μB": 0.0, "atoms_near": "N -1.87 -0.41 0.52; N 1.93 -0.58 -0.60; N 1.22 1.74 0.47; N -0.82 2.21 -1.20; Si 2.40 1.06 -0.60; W -1.57 0.64 2.29; W -0.61 2.70 0.75; N -1.75 -0.11 -2.50; Si 0.16 -1.09 2.89; W -0.52 -3.06 0.16; N -0.96 -2.50 -1.62; W 2.06 -2.34 0.69; W 1.22 1.62 2.50; N -0.39 -2.60 2.20; N 2.12 1.96 -2.02; W -3.23 -1.22 -0.70"}, "moving_most_across_the_top": "the guest", "at_the_end": {"neighbours": {"N": {"count": 3, "shortest_Å": 1.99, "mean_Å": 2.05}, "Si": {"count": 2, "shortest_Å": 2.68, "mean_Å": 2.69}, "W": {"count": 7, "shortest_Å": 2.75, "mean_Å": 3.02}}, "charge_e": 1.62, "volume_Å³": 9.5, "moment_μB": 0.0}, "jump_Å": 1.82, "neighbours_left_behind": 6, "other_atoms_that_moved_over_1_Å": [], "band": [[0.0, 0.0], [0.1, 0.07], [0.7, 0.38], [0.9, 0.66], [1.2, 1.02], [1.4, 0.93], [1.5, 0.93], [1.7, 0.92], [1.8, 0.92]], "other_bands'_tops_eV": ["1.56 (unfinished)", "1.92 (unfinished)", "1.94 (unfinished)", "1.95 (unfinished)", "2.01 (unfinished)", "2.24 (unfinished)"], "moved_with_spin": false, "rise_in_the_cell's_pressure_from_start_to_top_GPa": 0.69}, "notes_on_the_results": {"doubts": ["The host settled by 0.8 eV around this guest, so its cell is no longer quite the one that other guests met."]}}, {"cell": 3, "doubts": ["Some of these results are doubtful; see the notes after them."], "solution_energy_eV": {"r²SCAN": -4.29, "PBEsol": -4.34, "RPBE": -3.55}, "barrier_eV": {"r²SCAN": 2.68, "PBEsol": 2.25, "RPBE": 2.2}, "top_over_the_element_eV": {"r²SCAN": -1.61, "PBEsol": -2.09, "RPBE": -1.35}, "end_over_start_eV": {"PBEsol": 2.04, "RPBE": 1.9}, "log10_of_the_hop's_rate_per_s": {"100 °C": {"r²SCAN": -23.3, "PBEsol": -17.5, "RPBE": -16.8, "spread": 6.5}, "400 °C": {"r²SCAN": -6.9, "PBEsol": -3.7, "RPBE": -3.3, "spread": 3.6}}, "host_settled_by_eV": {"r²SCAN": 0.69}, "in_r²SCAN": {"start's_distance_from_the_void_Å": 3.1, "at_the_start": {"neighbours": {"N": {"count": 5, "shortest_Å": 1.99, "mean_Å": 2.11}, "Si": {"count": 2, "shortest_Å": 2.79, "mean_Å": 2.84}, "W": {"count": 5, "shortest_Å": 2.7, "mean_Å": 3.1}}, "charge_e": 1.91, "volume_Å³": 8.4, "moment_μB": 0.0, "atoms_near": "N 1.72 0.41 0.91; N 0.75 0.02 -1.90; N -0.51 -2.00 -0.37; N -1.06 1.89 -0.01; N -0.34 -0.81 2.08; W -1.17 -0.92 -2.25; W -2.69 0.68 -0.22; Si 1.25 -0.22 2.48; Si -1.84 0.02 2.24; W -2.63 -1.82 -0.06; W 0.27 3.31 0.08; Si 0.41 -3.08 -1.36; W -0.85 -2.91 1.70"}, "host_atoms_displaced_over_1_Å_at_the_start": {"N": 1, "W": 3}, "rise_in_the_cell's_pressure_on_insertion_GPa": -0.35, "estimated_change_at_a_relaxed_volume_eV": {"solution_energy": 0.0, "barrier": -0.06}, "at_the_top": {"neighbours": {"N": {"count": 4, "shortest_Å": 1.91, "mean_Å": 2.09}, "Si": {"count": 2, "shortest_Å": 2.57, "mean_Å": 2.6}, "W": {"count": 5, "shortest_Å": 2.67, "mean_Å": 3.29}}, "charge_e": 1.81, "volume_Å³": 9.5, "moment_μB": 0.0, "atoms_near": "N -0.95 1.38 -0.93; N 1.87 -0.49 0.24; N -1.15 0.36 1.90; N -0.07 -1.86 1.28; Si -1.70 -1.32 1.41; Si 1.48 -1.28 1.75; W -2.48 -0.20 -0.96; N 0.80 2.42 1.32; N 0.79 -1.13 -2.68; W 0.12 3.13 -0.51; N 1.39 0.01 2.98; W -0.11 1.62 3.00; W 3.54 0.40 0.18"}, "moving_most_across_the_top": "the guest", "at_the_end": {"neighbours": {"N": {"count": 5, "shortest_Å": 1.91, "mean_Å": 2.15}, "Si": {"count": 2, "shortest_Å": 2.61, "mean_Å": 2.61}, "W": {"count": 6, "shortest_Å": 2.81, "mean_Å": 3.19}}, "charge_e": 1.83, "volume_Å³": 8.8, "moment_μB": 0.0}, "jump_Å": 2.0, "neighbours_left_behind": 5, "other_atoms_that_moved_over_1_Å": [], "band": [[0.0, 0.0], [0.0, 0.19], [0.3, 0.51], [1.1, 1.06], [1.4, 0.63], [1.2, 0.6], [0.6, 1.09], [1.3, 2.62], [2.0, 2.06], [2.0, 2.35], [2.0, 2.3]], "band's_warnings": ["neb_end_point"], "other_bands'_tops_eV": ["2.91", "2.75 (unfinished)", "3.62 (unfinished)", "4.11 (unfinished)"], "proposed_paths_that_gave_no_band": 1, "moved_with_spin": false, "rise_in_the_cell's_pressure_from_start_to_top_GPa": 1.93}, "notes_on_the_results": {"doubts": ["The host settled by 0.7 eV around this guest, so its cell is no longer quite the one that other guests met."]}}], "run_times": ["a search for paths on the learned potential PET-MAD-S 1.6 (113 atoms): 2,808 s on 16 vCPUs (AMD EPYC).", "r²SCAN relaxations and elastic bands in our DFT code, for a guest in a void, 23 runs (113 atoms): 28 to 193 s each on one H100.", "searches for saddles and their ends with a learned potential, and not DFT, 11 runs (113 atoms): 40 to 117 s each on one shared H100.", "a search for paths on the learned potential PET-MAD-S 1.6, 5 runs (113 atoms): 1,059 to 2,386 s each on 4 vCPUs (AMD EPYC, Intel Xeon).", "searches for lower electronic states, and single points in r²SCAN, PBEsol and RPBE, in our DFT code, 11 runs (112 to 113 atoms): 29 to 132 s each on one H100.", "r²SCAN relaxation of an element's crystal in our DFT code (2 atoms): 12 s on 8 vCPUs (AMD EPYC).", "PBEsol relaxation of an element's crystal in our DFT code (2 atoms): 8 s on 8 vCPUs (AMD EPYC).", "RPBE relaxation of an element's crystal in our DFT code (2 atoms): 8 s on 8 vCPUs (AMD EPYC).", "searches for lower electronic states, and single points in r²SCAN, PBEsol and RPBE, in our DFT code, 2 runs (112 atoms): 36 to 47 s each on one H200."]}